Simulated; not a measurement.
{"material": "amorphous Si₆₅Ca₁₉B₁₆ oxynitride with 38% N", "nominal_atomic_percent": {"B": 6.52, "Ca": 7.74, "N": 22.51, "O": 36.73, "Si": 26.49}, "how_its_cells_were_made": "The learned potential PET-MAD-S 1.6 cooled 6 melts of about 100 atoms (starting temperature 3900 to 4400 K) at 110 to 120 K/ps, with its pressure corrected to DFT's, to 45% of their starting temperature, and then to 300 K in a few ps. VASP, in r²SCAN+rVV10 without spin, then relaxed each glass's atoms and volume at 0 K. Springs kept the hot anions from pairing. So fast a quench leaves more disorder than a real glass has, and the composition may really crystallise or unmix.", "caution": "Some of these results are doubtful; see the notes after them.", "cell": "Number 3 of 6. One cell's values scatter about the glass's.", "atoms_in_the_cell": {"B": 6, "Ca": 8, "N": 22, "O": 36, "Si": 26}, "structure": {"method": "A learned potential's quench, last relaxed in r²SCAN+rVV10 by our DFT code.", "cubic_cell_side_angstrom": 10.663, "positions_angstrom": {"B": [[10.63, 2.28, 5.87], [8.17, 5.17, 4.97], [4.89, 6.49, 7.61], [9.56, 9.52, 2.02], [4.92, 5.18, 0.7], [4.01, 5.93, 9.69]], "Ca": [[6.01, 3.38, 4.43], [5.49, 3.93, 8.39], [3.32, 10.46, 4.5], [0.95, 4.89, 5.17], [1.57, 7.31, 7.8], [3.74, 7.59, 1.9], [8.18, 6.25, 8.39], [7.16, 10.33, 9.0]], "N": [[9.31, 4.59, 4.63], [4.97, 7.47, 6.37], [6.93, 10.41, 3.04], [1.96, 1.01, 2.62], [5.78, 8.75, 1.57], [8.85, 3.74, 0.23], [3.67, 4.76, 10.48], [6.96, 5.54, 5.34], [5.45, 10.39, 6.79], [9.88, 7.44, 10.34], [1.22, 9.56, 4.1], [5.83, 0.45, 0.21], [8.55, 8.52, 1.98], [7.8, 7.9, 6.7], [2.28, 3.09, 8.76], [1.1, 2.81, 6.61], [0.17, 9.56, 1.38], [3.57, 2.22, 0.57], [3.78, 3.11, 3.32], [2.08, 7.2, 5.57], [5.03, 6.51, 10.58], [3.7, 6.25, 8.33]], "O": [[10.56, 2.5, 4.57], [10.08, 2.83, 2.33], [6.09, 5.98, 7.91], [7.71, 3.84, 2.69], [3.97, 8.29, 3.99], [1.15, 3.59, 0.46], [5.59, 8.7, 8.85], [0.23, 7.02, 3.69], [9.58, 0.0, 2.9], [6.77, 7.86, 4.13], [7.82, 6.08, 1.15], [0.8, 0.68, 8.22], [2.07, 5.34, 2.96], [3.92, 8.76, 10.61], [9.21, 9.96, 7.73], [3.25, 9.02, 7.91], [10.4, 5.33, 1.74], [7.69, 3.84, 8.47], [0.7, 5.36, 7.44], [10.29, 3.48, 8.8], [8.87, 1.43, 9.09], [1.49, 7.27, 1.27], [3.17, 1.07, 6.88], [9.64, 1.59, 6.56], [8.12, 1.93, 4.16], [5.03, 1.7, 8.75], [4.51, 0.62, 2.58], [6.07, 4.25, 0.56], [5.37, 2.54, 6.39], [7.32, 8.05, 10.23], [1.49, 8.77, 9.74], [3.16, 0.31, 9.61], [10.42, 8.32, 6.04], [8.57, 10.08, 5.18], [4.01, 5.57, 4.61], [4.6, 5.46, 2.12]], "Si": [[9.19, 3.16, 3.67], [0.84, 6.26, 2.4], [3.35, 1.84, 2.26], [2.97, 9.4, 9.49], [1.96, 1.76, 7.7], [4.85, 8.97, 7.4], [6.72, 7.19, 5.64], [4.82, 1.24, 7.13], [4.47, 1.16, 10.23], [8.25, 0.34, 3.91], [0.51, 8.27, 0.31], [3.62, 4.74, 3.21], [5.61, 8.11, 10.49], [3.68, 7.15, 5.09], [10.35, 3.82, 1.11], [8.81, 3.13, 9.31], [5.73, 10.53, 1.77], [0.88, 10.48, 2.75], [0.92, 3.89, 7.97], [9.86, 0.78, 7.93], [8.96, 9.01, 6.34], [7.56, 4.46, 1.19], [0.88, 8.11, 4.81], [2.64, 3.41, 10.43], [8.49, 7.46, 0.6], [7.01, 8.7, 2.78]]}}, "density": {"method": "The volume that VASP's r²SCAN+rVV10 gave after the learned potential's quench.", "known_error": "It was 4% from the measured density (root mean square) in 45 oxide glasses and dense films.", "g_per_cm3": 2.74}, "thermal_conductivity": {"method": "Calculated by the harmonic theory of Allen and Feldman, in r²SCAN+rVV10 without spin, by our plane-wave PAW DFT code. That relaxed the cell's atoms again at its volume, to 0.003 eV/Å, and found its force constants by perturbation theory, at 500 eV and Γ. They were interpolated to 4×4×4 wavevectors, with the long-ranged forces of the Born charges. A mode's diffusivity sums its couplings to the others by the heat flux, and we gave that sum's delta function a Gaussian's standard deviation of 1.6 meV, which is four spacings of the lower half of the modes. The modes have Bose–Einstein statistics, and the structure is frozen at every temperature. Anharmonicity, the long free paths of sound waves, any electrons' heat and a film's interfaces are left out.", "known_error": "It usually reads low, and it failed its check on films. For about 55 bulk oxide glasses at room temperature, it gave a median 0.8 of the measured value, and 0.65 to 1.1 for eight in ten. About a quarter of those were measured as diffusivities, which we multiplied by our own heat capacities. For 19 oxide and nitride films the median was 0.8 too, but that range was 0.5 to 1.6, and it predicted the changes between one laboratory's films no better than assuming none. In–Zn and In–Ga–Zn oxides read 0.45 to 0.75, and no oxide of Hf or Zr could be checked. Other temperatures are nearly unchecked, and the cold values can be much lower still, as Si₃N₄'s was at 100 K.", "at_300_k_w_per_m_k": 0.916, "along_x_y_and_z_at_300_k_w_per_m_k": [0.982, 0.938, 0.829], "by_temperature_w_per_m_k": {"100 K": 0.411, "150 K": 0.6, "200 K": 0.739, "250 K": 0.84, "300 K": 0.916, "400 K": 1.02, "500 K": 1.08, "600 K": 1.12}}, "dielectric_response": {"method": "Perturbation theory in r²SCAN+rVV10 by our DFT code, on a shifted 2×2×2 mesh, with the ions' part from the harmonic modes at Γ. One soft mode can dominate that part in a cell.", "known_error": "These weren't themselves checked against measurements. In 356 oxide cells both constants were a median 2% above those of a method in VASP, whose static constant erred by about 25% against measured oxides. That one was 1.6 to 1.8 times too high for five of nine films with much La or Zr, and only 0.4 to 0.6 of the four highest measured constants, those of Nb₂O₅, SrTa₂O₆, LaLuO₃ and a bismuth borate.", "electronic_dielectric_constant": 3.04, "static_dielectric_constant": 7.9, "mean_born_charges_e": {"B": 1.87, "Ca": 2.41, "N": -2.15, "O": -1.88, "Si": 3.26}}, "notes_on_the_results": {"caution": ["In this cell, as last relaxed in r²SCAN+rVV10 by our DFT code, boron has only two neighbours within 2 Å at 1 of 6 sites. The learned potential's fast quench often leaves such atoms, which a real glass needn't have. In r²SCAN+rVV10, cells with them typically have a harmonic mode at 1,800 to 2,100 cm⁻¹, which cells without them lack."]}, "run_times": ["r²SCAN+rVV10 relaxation, perturbation theory with a field and Allen–Feldman sums in our DFT code (98 atoms): 413 s on 16 vCPUs (AMD EPYC)."]}